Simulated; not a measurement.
{"material": "WB₂ on 4H-SiC(000-1)", "family": "contacts to silicon carbide", "design": {"semiconductor": "4H-SiC", "face": "(000-1)", "contact": "WB2"}, "name": "WB₂ on 4H-SiC(000-1)", "semiconductor": "4H-SiC", "semiconductor_face": "(000-1)", "contact": "WB2", "contact_structure": "relaxed from COD 1510852", "contact_space_group": "P6_3/mmc", "spin": "none, so any magnetic order is left out", "terminating_element": null, "segregated_element": null, "method": "Periodic cells of alternating semiconductor and contact, each with two interfaces and its own orientation of the contact, which takes the strain. The learned potential PET-MAD chose each cell's endings and arrangement. Our DFT code then relaxed all but the semiconductor's middle in r²SCAN (PAW, 480 eV). A barrier joins r²SCAN's Fermi level to the bulk's HSE06 band edges through the electrostatic potential in that middle, with spin–orbit coupling in the valence edge. It is the named face's, and the interface energy is the mean of that face's and the opposite one's. The interface energy is against the bulk semiconductor and the strained contact, whose strain energy is the learned potential's, at the chemical potentials given, which are in the middle of any range that is left free, and against the pure element for any added atoms. That with no reservoir has each cell at the potentials that favour it least, of those that the two crystals allow. A relaxation has settled once its forces are under 0.12 eV/Å and the next step promises under 0.03 eV, or once they are under 0.35 eV/Å and two steps have gained under 0.03 eV.", "check_against_measurements": {"summary": "This method failed its comparison with measurements on such contacts. Against 8 published barriers of cleanly laid or reacted contacts on bare 6H-SiC, it was 0.39 eV off (root mean square), and 0.18 eV too high on average. Seven more, on oxygen-covered 3C-SiC, were 0.71 eV too low. Over all 15, the difference between two contacts was 0.51 eV off, which is worse than the 0.41 eV of predicting none, and had the right sign in only 12 of 23 pairs that differ by 0.2 eV or more. Most compounds, and interface energies, are unchecked. The calculated gaps are 0.11 to 0.14 eV under the measured ones in Hara's thesis (Kyoto University). So these values are this method's, and aren't known to be a real contact's.", "properties": {}}, "notes": ["with one cell, the barrier is that of the arrangement found, and another search could give a different one", "on this polar face the barrier is rough, as the potential's slope in the semiconductor's middle is followed in a straight line to the face", "every interface is clean and at 0 K; the search lets the outer 3 to 4 Å of each crystal mix, which for a reactive metal can take up most or all of the contact, as that may be only 11 Å thick", "the search is short and can miss the lowest arrangement, and the barriers have no image lowering or band bending", "the k-mesh is shifted to leave out the zone's centre, so states at a band's very edge aren't sampled; a negative barrier means that the Fermi level lies in the band, and its size is rough", "VASP supplied the band edges' small steps from the k-mesh to the true extrema, and the spin–orbit shift", "the search could add or remove outer atoms, so the element that meets the contact needn't be the one that usually ends this face"], "electron_barrier_eV": 0.48, "hole_barrier_eV": 2.66, "hse06_band_gap_eV": 3.14, "interface_energy_J_per_m2": 1.2, "interface_energy_with_no_reservoir_J_per_m2": 1.55, "values_are": "means over the cells", "cells_without_a_result": 0, "barrier_standard_error_eV": 0.27, "barrier_standard_error_is": "from the 0.27 eV by which such a contact's cells usually scatter", "chemical_potentials_against_the_elements_eV": {"Si": -0.36, "C": -0.36, "W": -0.5, "B": -0.25}, "cells": [{"contact_face": "(0001)", "contact_strains_percent": [2.2, 2.2], "area_angstrom2": 24.6, "formula": "C24B42Si27W21", "electron_barrier_eV": 0.48, "hole_barrier_eV": 2.66, "interface_energy_J_per_m2": 1.2, "rough_electron_barrier_at_the_opposite_face_eV": 1.17, "k_mesh": [6, 6, 1], "largest_force_eV_per_angstrom": 0.071, "relaxation_settled": true, "thickest_mixed_layer_angstrom": 0.0, "contact_atoms": 63, "contact_atoms_over_3.6_angstrom_from_the_semiconductors": 51, "structure_from_the_learned_potential": {"lattice_angstrom": [[4.614, 2.664, 0.0], [-4.614, 2.664, 0.0], [-0.011, -1.776, 46.325]], "species": ["B", "B", "B", "W", "W", "W", "B", "B", "B", "B", "B", "B", "Si", "Si", "Si", "C", "C", "C", "Si", "Si", "Si", "C", "C", "C", "Si", "Si", "Si", "C", "C", "C", "Si", "Si", "Si", "C", "C", "C", "Si", "Si", "Si", "C", "C", "C", "Si", "Si", "Si", "C", "C", "C", "Si", "Si", "Si", "C", "C", "C", "Si", "Si", "Si", "C", "C", "C", "Si", "Si", "Si", "W", "W", "W", "B", "B", "B", "B", "B", "B", "W", "W", "W", "B", "B", "B", "B", "B", "B", "W", "W", "W", "B", "B", "B", "B", "B", "B", "W", "W", "W", "B", "B", "B", "B", "B", "B", "W", "W", "W", "B", "B", "B", "B", "B", "B", "W", "W", "W", "B", "B", "B"], "cartesian_positions_angstrom": [[0.002, 5.328, -15.668], [-1.536, 2.664, -15.668], [1.54, 2.664, -15.668], [0.001, 3.555, -14.122], [-1.537, 0.891, -14.122], [-3.075, 3.555, -14.122], [0.003, 1.778, -12.622], [-1.535, 4.442, -12.622], [1.54, 4.442, -12.622], [-4.612, 2.665, -12.465], [1.54, 2.665, -12.465], [-1.536, 2.665, -12.465], [-4.613, 2.666, -10.389], [1.539, 2.666, -10.389], [-1.537, 2.666, -10.389], [-3.075, 3.553, -9.77], [0.001, 3.553, -9.769], [-1.537, 0.889, -9.769], [-3.075, 3.554, -7.877], [3.077, 3.553, -7.876], [0.001, 3.553, -7.876], [-1.537, 4.441, -7.25], [1.538, 4.441, -7.25], [0.0, 1.777, -7.25], [0.0, 1.778, -5.356], [1.538, 4.441, -5.356], [-1.538, 4.442, -5.356], [1.538, 0.89, -4.72], [-1.538, 0.89, -4.72], [-0.0, 3.554, -4.72], [1.538, 0.888, -2.832], [-1.538, 0.888, -2.832], [0.0, 3.552, -2.832], [-1.538, 2.664, -2.209], [0.0, 0.0, -2.209], [1.538, 2.664, -2.209], [-1.538, 2.664, -0.315], [0.0, 0.0, -0.315], [1.538, 2.664, -0.315], [1.538, 0.888, 0.315], [-1.538, 0.888, 0.315], [0.0, 3.552, 0.315], [1.538, 0.888, 2.203], [-1.538, 0.888, 2.203], [0.0, 3.552, 2.203], [0.0, 1.776, 2.826], [1.538, 4.44, 2.826], [-1.538, 4.44, 2.826], [0.0, 1.776, 4.712], [1.538, 4.44, 4.712], [-1.538, 4.44, 4.712], [1.538, 0.888, 5.359], [-1.538, 0.888, 5.359], [-0.0, 3.552, 5.359], [-1.538, 0.886, 7.232], [1.538, 0.886, 7.232], [0.0, 3.55, 7.232], [1.538, 2.662, 7.872], [-1.538, 2.662, 7.872], [-0.0, -0.002, 7.872], [1.541, 2.664, 9.736], [-1.535, 2.664, 9.736], [0.003, 0.0, 9.736], [1.542, 0.889, 11.506], [-1.534, 0.889, 11.506], [0.004, 3.552, 11.506], [0.003, 0.002, 13.038], [-1.535, 2.665, 13.038], [1.541, 2.665, 13.038], [-3.072, 1.778, 13.072], [3.079, 1.778, 13.072], [0.004, 1.778, 13.072], [-1.535, 0.89, 14.607], [0.003, 3.554, 14.607], [1.541, 0.89, 14.607], [3.076, 1.777, 16.177], [0.001, 1.777, 16.177], [-3.075, 1.777, 16.177], [0.0, 3.552, 16.831], [1.538, 0.888, 16.831], [-1.538, 0.888, 16.831], [3.076, 1.779, 18.4], [-0.0, 1.779, 18.4], [-3.076, 1.779, 18.4], [-0.001, 3.555, 19.961], [1.537, 0.892, 19.961], [-1.539, 0.892, 19.961], [-0.001, 0.004, 19.961], [1.537, 2.668, 19.961], [-1.539, 2.668, 19.961], [3.073, 1.781, 21.522], [-0.003, 1.781, 21.522], [-3.078, 1.781, 21.522], [-0.004, 3.554, 23.093], [1.534, 0.891, 23.093], [-1.542, 0.891, 23.093], [3.071, 1.778, 23.742], [-0.005, 1.778, 23.742], [-3.08, 1.778, 23.742], [-0.005, 3.554, 25.314], [1.533, 0.89, 25.314], [-1.542, 0.89, 25.314], [-0.005, 0.003, 26.874], [1.533, 2.667, 26.874], [-1.543, 2.667, 26.874], [3.071, 1.779, 26.874], [-0.005, 1.779, 26.874], [-3.081, 1.779, 26.874], [-0.007, 3.554, 28.432], [1.531, 0.89, 28.432], [-1.544, 0.89, 28.432], [3.067, 1.777, 30.0], [-0.009, 1.777, 30.0], [-3.085, 1.777, 30.0]]}, "structure_relaxed_in_r2scan": {"lattice_angstrom": [[4.614, 2.664, 0.0], [-4.614, 2.664, 0.0], [-0.004, -1.782, 46.258]], "species": ["B", "B", "B", "W", "W", "W", "B", "B", "B", "B", "B", "B", "Si", "Si", "Si", "C", "C", "C", "Si", "Si", "Si", "C", "C", "C", "Si", "Si", "Si", "C", "C", "C", "Si", "Si", "Si", "C", "C", "C", "Si", "Si", "Si", "C", "C", "C", "Si", "Si", "Si", "C", "C", "C", "Si", "Si", "Si", "C", "C", "C", "Si", "Si", "Si", "C", "C", "C", "Si", "Si", "Si", "W", "W", "W", "B", "B", "B", "B", "B", "B", "W", "W", "W", "B", "B", "B", "B", "B", "B", "W", "W", "W", "B", "B", "B", "B", "B", "B", "W", "W", "W", "B", "B", "B", "B", "B", "B", "W", "W", "W", "B", "B", "B", "B", "B", "B", "W", "W", "W", "B", "B", "B"], "cartesian_positions_angstrom": [[0.001, 5.338, -15.621], [-1.537, 2.674, -15.621], [1.539, 2.674, -15.621], [0.001, 3.562, -14.078], [-1.537, 0.898, -14.078], [-3.075, 3.562, -14.078], [0.001, 1.784, -12.629], [-1.537, 4.448, -12.629], [1.539, 4.448, -12.629], [-4.613, 2.672, -12.442], [1.539, 2.672, -12.442], [-1.537, 2.672, -12.442], [-4.613, 2.661, -10.386], [1.539, 2.661, -10.386], [-1.537, 2.661, -10.386], [-3.075, 3.549, -9.758], [0.001, 3.549, -9.758], [-1.537, 0.885, -9.758], [-3.075, 3.55, -7.872], [3.076, 3.55, -7.872], [0.001, 3.55, -7.872], [-1.537, 4.438, -7.246], [1.539, 4.438, -7.246], [0.001, 1.774, -7.246], [0.0, 1.776, -5.352], [1.538, 4.439, -5.352], [-1.537, 4.439, -5.352], [1.538, 0.888, -4.719], [-1.537, 0.888, -4.719], [0.001, 3.551, -4.719], [1.538, 0.888, -2.832], [-1.538, 0.888, -2.832], [0.0, 3.552, -2.832], [-1.538, 2.664, -2.209], [0.0, 0.0, -2.209], [1.538, 2.664, -2.209], [-1.538, 2.664, -0.315], [0.0, 0.0, -0.315], [1.538, 2.664, -0.315], [1.538, 0.888, 0.315], [-1.538, 0.888, 0.315], [0.0, 3.552, 0.315], [1.538, 0.888, 2.203], [-1.538, 0.888, 2.203], [0.0, 3.552, 2.203], [0.0, 1.776, 2.826], [1.538, 4.44, 2.826], [-1.538, 4.44, 2.826], [-0.0, 1.777, 4.72], [1.538, 4.441, 4.72], [-1.538, 4.441, 4.72], [1.538, 0.89, 5.358], [-1.538, 0.89, 5.358], [-0.0, 3.553, 5.358], [-1.539, 0.892, 7.245], [1.538, 0.892, 7.245], [-0.001, 3.556, 7.245], [1.537, 2.668, 7.866], [-1.538, 2.668, 7.867], [-0.001, 0.004, 7.867], [1.538, 2.666, 9.748], [-1.538, 2.666, 9.748], [-0.0, 0.002, 9.748], [1.537, 0.892, 11.484], [-1.538, 0.892, 11.484], [-0.0, 3.555, 11.484], [-0.001, 0.0, 13.034], [-1.539, 2.664, 13.034], [1.537, 2.664, 13.034], [-3.076, 1.777, 13.06], [3.075, 1.777, 13.06], [-0.001, 1.777, 13.06], [-1.539, 0.889, 14.595], [-0.001, 3.552, 14.595], [1.537, 0.889, 14.595], [3.075, 1.779, 16.163], [-0.001, 1.779, 16.163], [-3.077, 1.779, 16.163], [-0.001, 3.553, 16.812], [1.537, 0.889, 16.812], [-1.539, 0.889, 16.812], [3.074, 1.774, 18.382], [-0.002, 1.774, 18.382], [-3.077, 1.774, 18.382], [-0.002, 3.552, 19.938], [1.536, 0.888, 19.938], [-1.54, 0.888, 19.938], [-0.002, 0.003, 19.938], [1.536, 2.666, 19.938], [-1.54, 2.666, 19.938], [3.074, 1.778, 21.508], [-0.002, 1.778, 21.508], [-3.078, 1.778, 21.508], [-0.002, 3.555, 23.065], [1.536, 0.891, 23.065], [-1.54, 0.891, 23.065], [3.073, 1.778, 23.728], [-0.002, 1.778, 23.728], [-3.078, 1.778, 23.728], [-0.003, 3.554, 25.285], [1.535, 0.89, 25.285], [-1.54, 0.89, 25.285], [-0.003, 0.001, 26.849], [1.535, 2.665, 26.849], [-1.541, 2.665, 26.849], [3.073, 1.778, 26.852], [-0.003, 1.778, 26.852], [-3.079, 1.778, 26.852], [-0.003, 3.552, 28.409], [1.535, 0.888, 28.409], [-1.541, 0.888, 28.409], [3.073, 1.781, 29.962], [-0.003, 1.781, 29.962], [-3.079, 1.781, 29.962]]}}], "notes_on_the_results": {"notes": ["the search could add or remove atoms at the chemical potentials given, as if from a reservoir, and the interface energy includes what that gained; had the two crystals been their only source, with pure elements left over, the same cells would give 1.55 J/m², or less if those elements reacted in turn"]}, "run_times": ["structure search with the learned potential PET-MAD, 2 runs (114 to 235 atoms): 857 to 1,144 s each on 16 vCPUs (AMD EPYC, Intel Xeon).", "r²SCAN relaxation in our DFT code (114 atoms): 150 s on 16 vCPUs (AMD EPYC).", "r²SCAN single point in our DFT code (114 atoms): 208 s on 16 vCPUs (AMD EPYC)."]}